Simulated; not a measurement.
{"formula": "MoS2", "space_group": "P6_3/mmc", "property": "point defect", "of": {"defect": "S vacancy"}, "method": {"name": "HSE06 supercell at one k-point, with the atoms held where r²SCAN+rVV10 left them after a search in PBEsol, and corrected for its size", "program": "VASP 6.6.1, with our DFT code for the band gap and the permittivities, and pydefect 0.10.1 for the correction", "known_error": "Seven anion vacancies' levels were 0.5 eV from measured ones on average."}, "notes": ["Charges from +2 to −2 were calculated, in a supercell of 54 atoms whose images lie 9.5 Å apart. There, at one mean-value k-point, away from Γ, VASP relaxed nine defect structures with PBEsol, and then, with r²SCAN+rVV10, the best at each charge that the defect held. A relaxation stops, often at its first step in the second functional, once it is predicted to gain under 4 meV more in the first or 8 meV in the second, and that gain is counted. One that runs out of steps may have up to 50 meV left. The size correction (after Kumagai and Oba) uses a static permittivity of 4.2 to 13.5 by axis.", "The remaining notes are on the crystal's structure and ground state.", "A crystal with this formula and space group has been made, but this one began from another, predicted structure, and needn't have the same arrangement of atoms.", "The gap in r²SCAN+rVV10 is typically 20 to 30% too narrow, by our tests."], "caution": "Some of these results are doubtful; see the notes after them.", "structure": {"cell": {"a": 3.171, "c": 13.567}, "sites": [["Mo", "2c", "1/3", "2/3", 0.25], ["S", "4e", 0, 0, 0.1353]], "relaxed_in": "r²SCAN+rVV10", "starting_structure": "a calculated one from the Alexandria database"}, "values": {"host_band_gap_eV": 1.75, "stable_charges": [0, -1], "transition_levels": [{"charges": "0/-1", "above_valence_band_eV": 1.33, "below_conduction_band_eV": 0.41}]}, "ground_state": {"method": "r²SCAN+rVV10", "program": "our DFT code", "energy_above_hull_meV_per_atom": 24, "magnetic_order": "none"}, "notes_on_the_results": {"notes": ["The perfect crystal gains by a distortion that a defect or a carrier set off in another calculation, so it is probably unstable at 0 K, and these numbers are for the undistorted form.", "VASP then ran HSE06 on three of the defect's structures and on the perfect cell, with the atoms held. Those are the states that were stable in r²SCAN or might become so, and the hybrid hasn't tested any other charge. The valence-band top is the perfect cell's highest level, moved by r²SCAN's step from its k-point to the true top, and the gap of 1.7 eV is HSE06's by our DFT code.", "As the Fermi level rises through the gap, the defect's charge goes from 0 to −1. (0/−1) lies 1.33 eV above the valence-band top and 0.41 eV below the conduction-band bottom. No positive state was found to be stable in the gap.", "Counting from the valence-band top, the study from r²SCAN+rVV10's energies, in the same gap, has (0/−1) at 1.36 eV; (−1/−2) at 1.71 eV.", "At a charge of 0, its 3 nearest Mo (at first 2.40 Å away) move about 0.05 Å inwards. At a charge of −1, with one unpaired electron and 71% of the atoms' spin on two Mo, its 3 nearest Mo (at first 2.40 Å away) move by under 0.05 Å on average.", "The remaining notes are on the crystal's structure and ground state.", "The crystal lies 24 meV per atom above another structure of this formula, a measured one (COD 1531960) in space group P6_3/mmc too but with its atoms arranged differently."]}, "run_times": {"this_property": ["Our DFT code, r²SCAN single point, 2 runs (6 atoms): 5 s (98 k-points) and 6 s (432 k-points) on 4 vCPUs (AMD EPYC).", "Our DFT code, r²SCAN single point with band energies, 4 runs (6 atoms): from 4 s (98 k-points, bands at 16 k-points) to 6 s (98 k-points, bands at 67 k-points) on 4 vCPUs (AMD EPYC), summing to 20 s.", "Our DFT code, HSE06 single point with band energies (6 atoms, 162 k-points, bands at 1 k-point): 23 s on 16 vCPUs (AMD EPYC).", "Our DFT code, r²SCAN DFPT Γ-point phonons, permittivity and Born charges with their ground state (6 atoms, 162 k-points, further k-points of its own for the field's response): 35 s on 4 vCPUs (AMD EPYC).", "pydefect, finite-size charge corrections, 11 runs: 2 to 3 s each on 4 vCPUs, summing to 23 s.", "Its runs, timed or not, include those on the perfect crystal, and the semilocal search for the defect's structures."]}}